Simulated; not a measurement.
{"formula": "MnFe14Co", "space_group": "Cmmm", "property": "orbital make-up of the electronic states", "method": {"name": "r²SCAN, with Löwdin's projections of the states", "program": "our DFT code", "known_error": "In our tests on 61 crystals, our DFT code and VASP agreed within 0.05 eV on a centre and 1 point on a share nine times in ten, but another choice of orbitals often changes a share by 10 to 60% of itself, and typically moves a centre by 0.1 eV, or by 0.3 for an early metal's d and 0.7 for a metal's p."}, "notes": ["Our DFT code projects the states on free atoms' orbitals, made orthogonal by Löwdin's method, and our own script averages over energy, so counts and shares are approximate.", "A shell's centre is the mean energy of the middle 80% of its filled states, over all its element's atoms, and its marks are the means around their 10% and 90% points. Its count includes its share of the bonds, so a formally empty shell has one too.", "Energies are from the Fermi level, and states are counted down to −12 eV. A shell may have gaps between its marks, so its centre is a mean and needn't be a level. Weight in a distant band can pull a mark far out, and the centre too.", "Densities of states are of both spins, and are converged to about 5%, except beside narrow peaks and in dips. Those at the Fermi level are averaged over about 0.1 eV, so beside a steep edge they take in its tail.", "The rest of the states lies in shells that aren't named, such as most elements' outer s, or in no orbital, as between the atoms. Most metals' empty p shells aren't projected on, so their neighbours' counts and shares take in part of that weight.", "The remaining notes are on the crystal's structure and ground state.", "r²SCAN puts the magnetic metals Cr, Fe and Co too low in energy beside many of their compounds, so one that has been made can seem unstable, most of all where that element is among its competing phases.", "r²SCAN can give a metal moments that are too large, or that the real one lacks, and can choose the wrong order."], "structure": {"cell": {"a": 5.767, "b": 8.129, "c": 8.106}, "sites": [["Mn", "2a", 0, 0, 0], ["Fe", "2c", 0.5, 0, 0.5], ["Fe", "2d", 0, 0, 0.5], ["Fe", "4e", 0.25, 0.25, 0], ["Fe", "4f", 0.25, 0.25, 0.5], ["Fe", "8n", 0, 0.2443, 0.2492], ["Fe", "8o", 0.2581, 0, 0.2517], ["Co", "2b", 0.5, 0, 0]], "relaxed_in": "r²SCAN", "starting_structure": "a calculated one from the Alexandria database"}, "values": {"filled_shells": {"Mn 3d": {"electrons_per_atom": 5.8, "centre_eV": -2.08, "lower_mark_eV": -4.4, "upper_mark_eV": -0.7}, "Fe 3d": {"electrons_per_atom": 6.8, "centre_eV": -2.38, "lower_mark_eV": -4.4, "upper_mark_eV": -0.7}, "Co 3d": {"electrons_per_atom": 7.8, "centre_eV": -2.51, "lower_mark_eV": -4.5, "upper_mark_eV": -1.1}}, "states_at_the_fermi_level_per_eV_per_atom": 0.6, "mean_states_per_eV_per_atom_in_ranges_from_the_fermi_level": {"−1.5 to 0 eV": 1.47, "−0.3 to 0 eV": 0.71, "0 to 0.3 eV": 0.67, "0 to 1.5 eV": 0.52}, "shares_at_the_fermi_level_percent": {"Fe 3d": 79, "Mn 3d": 6, "Co 3d": 2, "the rest": 13}, "states_at_the_fermi_level_per_eV_per_atom_of_its_element": {"Mn 3d": 0.59, "Fe 3d": 0.54, "Co 3d": 0.2}}, "ground_state": {"method": "r²SCAN", "program": "our DFT code", "energy_above_hull_meV_per_atom": 41, "magnetic_order": "ferromagnetic"}, "notes_on_the_results": {"notes": ["Within 1.5 eV of the Fermi level the density of states, per eV and atom and averaged over about 0.1 eV, is highest (2.10) at the lower end of that range. Within 1.5 eV of the Fermi level it is lowest (0.30) at +0.55 eV."]}, "run_times": {"this_property": ["Our DFT code, r²SCAN single point with density of states (16 atoms, 320 k-points, 1,568-point k-mesh for the density of states, spin-polarised): 2.3 min on 16 vCPUs (AMD EPYC)."]}}